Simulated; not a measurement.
{"formula": "Ba2H2O", "space_group": "Ibam", "property": "orbital make-up of the electronic states", "method": {"name": "r²SCAN+rVV10, with Löwdin's projections of the states", "program": "our DFT code", "known_error": "In our tests on 61 crystals, our DFT code and VASP agreed within 0.05 eV on a centre and 1 point on a share nine times in ten, but another choice of orbitals often changes a share by 10 to 60% of itself, and typically moves a centre by 0.1 eV, or by 0.3 for an early metal's d and 0.7 for a metal's p."}, "notes": ["Our DFT code projects the states on free atoms' orbitals, made orthogonal by Löwdin's method, and our own script averages over energy, so counts and shares are approximate.", "A shell's centre is the mean energy of the middle 80% of its filled states, over all its element's atoms, and its marks are the means around their 10% and 90% points. Its count includes its share of the bonds, so a formally empty shell has one too.", "What a shell has below the lowest energy that is counted, as in the 2s bands of N, O and F, is left out, so its count can be short.", "Energies are from the valence-band top, and states are counted down to −12 eV, or −17 for Ba 5p. A shell may have gaps between its marks, so its centre is a mean and needn't be a level. Weight in a distant band can pull a mark far out, and the centre too.", "The shares of the highest filled and the lowest empty state are means over any states that are degenerate with them. Those within 0.3 eV can differ, since a flatter band nearby can outweigh that state.", "The rest of the states lies in shells that aren't named, such as most elements' outer s, or in no orbital, as between the atoms. Most metals' empty p shells aren't projected on, so their neighbours' counts and shares take in part of that weight.", "The empty d shell of Ba is projected on for the shares, and not for the counts.", "The d shell of Ba is wide enough to take in part of the neighbours' states, so its weight in the filled states can be too high.", "These states are calculated without spin–orbit coupling, which would split Ba 5p.", "The remaining notes are on the crystal's structure and ground state.", "The gap in r²SCAN+rVV10 is typically 20 to 30% too narrow, by our tests."], "structure": {"cell": {"a": 6.868, "b": 10.405, "c": 6.62}, "sites": [["Ba", "8j", 0.1859, 0.1343, 0], ["O", "4a", 0, 0, 0.25], ["H", "8g", 0, 0.3119, 0.25]], "relaxed_in": "r²SCAN+rVV10", "starting_structure": "a calculated one from the Alexandria database"}, "values": {"filled_shells": {"Ba 5p": {"electrons_per_atom": 6.0, "centre_eV": -11.06, "lower_mark_eV": -11.5, "upper_mark_eV": -10.3}, "O 2p": {"electrons_per_atom": 5.5, "centre_eV": -0.87, "lower_mark_eV": -2.2, "upper_mark_eV": -0.3}, "H 1s": {"electrons_per_atom": 1.7, "centre_eV": -0.77, "lower_mark_eV": -2.0, "upper_mark_eV": -0.2}}, "shares_within_0.3_eV_of_the_valence_band_top_percent": {"H 1s": 41, "O 2p": 37, "Ba 5d": 13, "the rest": 9}, "shares_within_0.3_eV_of_the_conduction_band_bottom_percent": {"Ba 5d": 69, "H 1s": 1, "O 2p": 1, "the rest": 29}, "shares_of_the_highest_filled_state_percent": {"H 1s": 54, "O 2p": 19, "Ba 5d": 17, "the rest": 10}, "shares_of_the_lowest_empty_state_percent": {"Ba 5d": 69, "the rest": 30}}, "ground_state": {"method": "r²SCAN+rVV10", "program": "our DFT code", "energy_above_hull_meV_per_atom": 81, "magnetic_order": "none"}, "notes_on_the_results": {"notes": ["The highest energy at which Ba 5p holds most of the states is −10.20 eV, and the next band begins 8.40 eV above that."]}, "run_times": {"this_property": ["Our DFT code, r²SCAN+rVV10 single point with density of states, 2 runs (10 atoms, 5×5×5 k-mesh, 11×11×11 k-mesh for the density of states): 29 to 30 s each on 16 vCPUs (Intel Xeon).", "Of these, the runs added for the analysis of the shells (methods run: r²SCAN+rVV10) used 8.0 vCPU-minutes.", "Of these, the runs added for the analysis of the band edges (methods run: r²SCAN+rVV10) used 7.7 vCPU-minutes.", "A calculation may also rest on runs that weren't added for it."]}}